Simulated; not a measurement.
{"fragment": "Ti(N(CH3)2)2Cl2", "formula": "TiC4H12N2Cl2", "covered_by": "CH3*, 10 in the cell, or 7.3 a nm²", "face": "C54-TiSi₂(111)", "about": "Part of a network of reactions for the thermal atomic layer deposition of TiSi2 on itself. The slab was cut from the crystal at rev-vdW-DF2's lattice (a = 4.805, b = 8.267, c = 8.541 Å), and is 6.9 Å thick, with its lowest 42% of atoms held and Si outermost. In rev-vdW-DF2 it had the lowest surface energy of 26 endings of 9 low-index faces that aren't polar, each in its smallest cell, at chemical potentials midway between those of the film's equilibria with its two neighbouring solids. In rev-vdW-DF2's tests of this slab with Cl, CO and an adatom, a finer k-mesh than the energies' moved an energy of adsorption by up to 0.01 eV (1.1%), a wider cell (where the site was the same) by 0.006 eV (0.5%), and more held layers by 0.04 eV (3.5%), where the percentages are of those energies' mean size. The film is taken to be this form of the crystal, though it may grow in another, or be amorphous.", "method": "Plane-wave PAW DFT in our DFT code. rev-vdW-DF2 made the structures and vibrations, from starts that learned potentials proposed, and r²SCAN+rVV10, optB88-vdW and RPBE are single points on those structures. optB88-vdW is close kin to rev-vdW-DF2, so their agreement shows little. RPBE has no dispersion, so it binds large fragments too weakly, to the slab and to each other. A star marks what is adsorbed. Energies are electronic, with no zero-point energy unless they say so. PET-MAD ran with D3 dispersion. The slab is Ti24Si48, with its lowest 30 atoms held, in a cell of 1.36 nm² by 30 Å, with a dipole correction. Its k-mesh is 2×2 shifted for structures and 3×3 for energies, which are extrapolated from a Gaussian smearing of 0.2 eV. Each energy had a search for lower electronic states. rev-vdW-DF2's also tested for a magnet, and the other methods have spin only where it found one. In a bond or a structure the slab's atoms are marked (s) and the layer's (l), and z is from the slab's highest atom under the layer alone. Atoms count as bonded within 1.22 times the sum of their covalent radii plus 0.1 Å, and hollows of different stacking aren't told apart. Wavenumbers are with the slab held still, so by the reduced mass the stretch of a bond to one of its atoms is too low, by up to about half where that atom is much the lighter. The layer is held still too, so the stretch of a heavy atom's bond to one of its light atoms can be several times too low. The layer's copies are spectators, and whatever the equation names is added to them. Every structure has that same count, which stay whole on the slab but are arranged anew, and its energy is taken against the layer alone, as its own search arranged it, which needn't be the lowest way. What is added can squeeze the spectators into the rest of a small cell, which can cost more than on a wide face at this coverage. Only a metal atom that is added, bare or in a complex, may bond to spectators, and not if one of its ligands is their like. Any other bond to one counts as another species, and so as another step. Whether such a layer would form, or last at a process's temperature, isn't tested here.", "the_layer_alone_in_rev-vdW-DF2": {"copies_by_their_bonds": {"C to 1 Si": 7, "C to 1 Si and 1 Ti; H to 1 Ti": 3}, "it_rebuilds_the_face": "It moves atoms of the slab by up to about 1.5 Å."}, "known_errors": ["Against 9 binding energies of H, O and small molecules on Ru, Rh and Ir, derived from measurements, the mean absolute error was 0.33 eV (29% of the mean size) in rev-vdW-DF2, 0.49 (43%) in r²SCAN+rVV10, 0.33 (29%) in optB88-vdW and 0.29 (25%) in RPBE. In rev-vdW-DF2, all of them were too strong. RPBE's error is mostly that of NH₃ and two alkanes, which it binds too weakly or not at all. In rev-vdW-DF2, 7 differences between them of over 0.2 eV (0.61 on average) were 25% off, and 100% had the right sign. So rev-vdW-DF2 missed our pass mark (0.2 eV and 25%, with differences under 50% off and 85% right in sign). Trends between faces are barely tested. No measured case had a halogen, a precursor or a large ligand, or was on Mo or a compound.", "In all 26 whole reactions that were checked against tabulated enthalpies (of metal halides, carbonyls and RuO₄), all four methods put the way from the gaseous precursor to the film too far uphill, by a mean 1.6 to 1.9 eV a molecule (47% to 57% of the mean size). Their spread doesn't show this error, and how it's shared among the steps is unknown.", "That check is of clean faces. Among spectators only two values were checked, water's binding among O on Ru and CO's barrier to burning among O on Rh (with 0.44 of a layer, against the measured 0.5), and the mean absolute error was 0.18 eV (20% of the mean size) in rev-vdW-DF2, 0.33 (37%) in r²SCAN+rVV10, 0.18 (21%) in optB88-vdW and 0.27 (30%) in RPBE. These are too few for a pass.", "A lower arrangement may exist. A fragment that is no step's reactant has seldom had such a start.", "Of 161 random states and tops on covered faces, a search twice as long from another seed found one lower by over 0.1 eV for 29 (18%), by 1.12 eV at most, and only a higher one for 25. It found one for 1 of the 2 that had none.", "In 14 random cases with no spin in the narrower cells, VASP's r²SCAN+rVV10 gave the saddles' heights over their two ends within 0.008 eV of this program's on average (1.0% of their mean size), and 0.04 eV at worst."], "search": "The learned potential PET-MAD relaxed 112 starts, and then 240 changes to the lowest. The starts brought the free molecule down onto the layer or into a hole in it, or took its poses from the clean face, so a lower form may lie behind a barrier. Some were set aside, as one of the slab's atoms left its site (24 starts); a spectator broke up (3 starts); two spectators came within bonding distance (1 start); it broke up (1 start). Another learned potential relaxed the lowest again. DFT relaxed 6 of the proposed structures. The given state is from one that was taken from the path of a step.", "reaction": "Ti(N(CH3)2)2Cl2(g) → Ti(N(CH3)2)2Cl2*", "its_energy_eV": {"covered": {"r²SCAN+rVV10": -0.46, "optB88-vdW": -0.56, "RPBE": 0.33, "signs": "differ, but only by RPBE's"}, "clean": {"rev-vdW-DF2": -1.73, "r²SCAN+rVV10": -1.84, "optB88-vdW": -1.83, "RPBE": 0.17}}, "rise_from_the_clean_face_eV": {"r²SCAN+rVV10": 1.39, "optB88-vdW": 1.27, "RPBE": 0.16, "signs": "agree"}, "in_rev-vdW-DF2": {"bonded": "it lies clear of the slab", "bonded_on_the_clean_face": "Ti to 2 Si and 1 Ti; N to 1 Si (×2)", "bonds_to_the_slab_Å": "none, and the nearest contact is 3.88 Å", "own_bonds_Å": {"Ti1–N6": 1.88, "C2–N6": 1.45, "N6–C7": 1.46, "Ti1–N15": 1.87, "C11–N15": 1.45, "N15–C16": 1.45, "Ti1–Cl20": 2.25, "Ti1–Cl21": 2.26}, "bader_charge_e": -0.01, "bader_charges_e": {"Ti1": 1.93, "C2": 0.36, "N6": -1.09, "C7": 0.33, "C11": 0.34, "N15": -1.1, "C16": 0.32, "Cl20": -0.61, "Cl21": -0.62}, "work_function_eV": {"the_layer_alone": 3.74, "with_it": 3.62}, "wavenumbers_cm-1": "5i 22 27 32 39 56 69 83 89 100 111 120 123 153 190 192 211 228 265 297 304 310 332 392 451 581 593 940 945 1039 1040 1050 1054 1100 1102 1138 1151 1242 1245 1387 1388 1409 1413 1414 1416 1431 1433 1437 1438 1454 1458 2870 2879 2885 2889 2913 2917 2931 2934 2987 2999 3025 3027", "to_the_nearest_spectators_Å": ["H13–H(l) 2.30", "H19–H(l) 2.48", "H18–H(l) 2.75"], "structure_Å": "Ti1 0.00 0.00 5.19; C2 0.11 2.61 6.77; H3 -0.65 2.93 6.04; H4 -0.31 2.72 7.79; H5 0.98 3.29 6.68; N6 0.49 1.24 6.52; C7 1.49 0.73 7.45; H8 1.75 -0.32 7.23; H9 2.42 1.32 7.39; H10 1.11 0.77 8.49; C11 -2.70 0.80 4.21; H12 -3.17 1.76 4.47; H13 -3.10 0.49 3.23; H14 -2.99 0.05 4.96; N15 -1.25 0.94 4.17; C16 -0.78 1.95 3.23; H17 0.32 2.05 3.29; H18 -1.23 2.93 3.46; H19 -1.03 1.68 2.19; Cl20 -0.93 -1.79 6.18; Cl21 1.88 -0.53 4.06; H(l) -3.25 0.50 0.93; H(l) -3.25 2.72 1.74; H(l) -1.88 4.84 1.58"}, "notes": ["Ti(N(CH3)2)2Cl2* is bound differently on the clean face (Ti to 2 Si and 1 Ti; N to 1 Si (×2)), so the two faces' values are of unlike states."], "doubts": ["Some of these results are doubtful; see the notes after them."], "notes_on_the_results": {"doubts": ["Ti(N(CH3)2)2Cl2*, with the layer, moves an atom of the slab by about 1.52 Å, so it doesn't simply lie on the face as that was cut.", "In rev-vdW-DF2 1 of 6 starts of Ti(N(CH3)2)2Cl2* didn't stay as they were. The lowest of those moved an atom of the surface by 2.1 Å, 0.06 eV below the given state, which may be short-lived."]}, "run_times": ["a search for a fragment's layers with the learned potential PET-MAD (168 atoms): 6,295 s on 16 vCPUs (AMD EPYC).", "anneals by molecular dynamics, and relaxations with a learned potential, and not DFT (112 atoms): 101 s on one shared H100.", "relaxations with a learned potential, and not DFT, 2 runs (112 to 133 atoms): 1 to 3 s each on one shared H100.", "rev-vdW-DF2 relaxation of a slab in our DFT code, 11 runs (112 to 133 atoms): 136 to 964 s each on 16 vCPUs (AMD EPYC, Intel Xeon).", "rev-vdW-DF2 single point on a slab in our DFT code, with a search for lower electronic states, 6 runs (112 to 133 atoms): 27 to 643 s each on 16 vCPUs (AMD EPYC, Intel Xeon).", "a search for a fragment's poses with the learned potential PET-MAD (93 atoms): 564 s on 16 vCPUs (AMD EPYC).", "a search for a fragment's poses among spectators with the learned potential PET-MAD (133 atoms): 3,120 s on 16 vCPUs (AMD EPYC).", "r²SCAN+rVV10 single point on a slab in our DFT code, with a search for lower electronic states, 3 runs (112 to 133 atoms): 205 to 271 s each on 16 vCPUs (AMD EPYC, Intel Xeon).", "optB88-vdW single point on a slab in our DFT code, with a search for lower electronic states, 3 runs (112 to 133 atoms): 71 to 122 s each on 16 vCPUs (AMD EPYC, Intel Xeon).", "RPBE single point on a slab in our DFT code, with a search for lower electronic states, 3 runs (112 to 133 atoms): 58 to 105 s each on 16 vCPUs (Intel Xeon).", "rev-vdW-DF2 force constants of an adsorbate by finite differences in our DFT code, 4 runs (133 atoms): 608 to 1,491 s each on 16 vCPUs (AMD EPYC, Intel Xeon)."]}